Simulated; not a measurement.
{"formula": "Ca6Si2NF", "space_group": "Fm-3m", "property": "Seebeck coefficient against doping and temperature", "of": {"carriers": "holes"}, "method": {"name": "Boltzmann equation at a constant relaxation time, on HSE06's bands with spin–orbit coupling, as our own script fitted them to its levels and r²SCAN's", "program": "The DFT code and BoltzTraP2 26.3.1", "known_error": "In our tests on 16 doped crystals with gaps under 1 eV in r²SCAN, it missed 66 measured coefficients by 20 μV/K in the median, and nine in ten by under 70."}, "notes": ["Each mass is that of one parabolic band with as many holes and the same conductivity or Seebeck coefficient. Those are of the holes alone, and count the undoped crystal's own among them.", "While one sign of carrier conducts, the coefficient depends on how the relaxation time changes with energy, and not on its length. The second set of values has scattering in proportion to the density of states, which in doped crystals missed measurements by more, nearly always falling short, and sometimes had the wrong sign.", "The highest power factor is sought among the dopings of 10¹⁷ to 10²¹ per cm³ that give the coefficient the carriers' own sign, and leave the Fermi level within 0.5 eV of the gap.", "Doping only moves the Fermi level in the static crystal's bands, which is crude at 10²¹ per cm³. Phonon drag and polarons are left out, and whether the crystal can be so doped or so heated isn't calculated."], "caution": "Some of these results are doubtful; see the notes after them.", "values": {"net_doping_per_cm3": [1e+18, 1e+19, 1e+20, 1e+21], "seebeck_coefficient_microvolt_per_K": {"300 K": [427, 237, 87, 24], "600 K": [524, 331, 154, 51], "900 K": [329, 386, 205, 79]}, "seebeck_coefficient_with_scattering_by_density_of_states_microvolt_per_K": {"300 K": [355, 174, 45, -5], "600 K": [452, 262, 93, -8], "900 K": [146, 306, 133, 0]}, "conductivity_over_relaxation_time_1e18_per_ohm_m_s": {"300 K": [0.16, 1.5, 14, 83], "600 K": [0.14, 1.4, 13, 79], "900 K": [0.21, 1.2, 12, 74]}, "undoped_seebeck_coefficient_microvolt_per_K": {"300 K": -26, "600 K": 58, "900 K": 64}, "undoped_seebeck_coefficient_with_scattering_by_density_of_states_microvolt_per_K": {"300 K": -399, "600 K": -181, "900 K": -114}, "undoped_conductivity_over_relaxation_time_1e18_per_ohm_m_s": {"300 K": 6.2e-06, "600 K": 0.011, "900 K": 0.17}, "undoped_carriers_of_each_sign_per_cm3": {"300 K": 19000000000000.0, "600 K": 4e+16, "900 K": 7.2e+17}, "fermi_level_below_the_valence_band_top_eV": {"300 K": [-0.05, 0.01, 0.13, 0.41], "600 K": [-0.18, -0.05, 0.1, 0.4], "900 K": [-0.3, -0.15, 0.06, 0.37]}, "conductivity_mass_in_electron_masses": {"300 K": [0.18, 0.18, 0.2, 0.34], "600 K": [0.2, 0.2, 0.21, 0.36], "900 K": [0.23, 0.23, 0.24, 0.38]}, "seebeck_mass_in_electron_masses": {"300 K": [0.59, 0.61, 0.66, 0.8], "600 K": [0.65, 0.65, 0.68, 0.85], "900 K": [0.7, 0.7, 0.72, 0.91]}, "highest_power_factor_over_relaxation_time_1e10_W_per_m_K2_s": {"300 K": 12, "600 K": 31, "900 K": 54}, "doping_at_that_power_factor_per_cm3": {"300 K": 5e+19, "600 K": 1e+20, "900 K": 3e+20}, "seebeck_coefficient_at_that_power_factor_microvolt_per_K": {"300 K": 129, "600 K": 141, "900 K": 143}, "gap_of_these_bands_eV": 0.66}, "structure": {"cell": {"a": 9.524}, "sites": [["Ca", "24e", 0.2426, 0, 0], ["Si", "8c", 0.25, 0.25, 0.25], ["N", "4a", 0, 0, 0], ["F", "4b", 0.5, 0.5, 0.5]], "relaxed_in": "r²SCAN", "starting_structure": "a calculated one from the Alexandria database"}, "ground_state": {"method": "r²SCAN", "program": "dft", "energy_above_hull_meV_per_atom": 0, "magnetic_order": "none"}, "notes_on_the_results": {"notes": ["The bands are r²SCAN's, corrected by a fit to HSE06's own levels at 38 k-points. Near the edges the fit misses a point that is left out of it by about 4 meV, on average.", "The bands have a gap of 0.66 eV, against a gap of 0.38 eV in r²SCAN with spin–orbit coupling.", "Within 0.3 eV of their top, the valence bands have maxima at Γ (one valley, shared by 2 bands) and at Γ (one valley, 0.03 eV lower).", "The sums count the calculated bands' states within 1.2 eV of the band edges, with BoltzTraP2's limit on the Fermi function's argument (fd._FD_XMAX) set to 60. For the second set, our script finds the mean squared velocity at each energy in bins of 0.005 meV, on up to eight randomly shifted k-meshes.", "BoltzTraP2 interpolated the bands from 115 k-points that symmetry leaves distinct, and misses further points near the edges by about 3 meV. As a check, the sums were repeated with those further points in the interpolation, with other random shifts. That changes the given tables of Seebeck coefficients and conductivities by 7% or less, with a coefficient's size taken as at least 86 μV/K and at most 500.", "The undoped crystal's own electrons and holes change the coefficient by 10 μV/K or more up to 10¹⁸ per cm³ at 900 K, and the second set's often at heavier doping and lower temperature too. Those values hang on the gap, and on giving electrons and holes the same relaxation time.", "The undoped values hang on the gap, and the coefficient above all on the assumption that electrons and holes have the same relaxation time. At 600 and 900 K the two sets disagree even in its sign, so the bands alone don't settle it. At 300 and 600 K they hold only for a perfect crystal, since a real one's defects can outnumber so few carriers.", "The remaining notes are on the crystal's structure and ground state.", "In r²SCAN, a gap as narrow as this crystal's is often half the real one, or less."]}, "run_times": {"this_property": ["r²SCAN+SOC single point with band energies, 5 runs (10 atoms, 5×5×5 k-mesh): from 7 s (bands at 16 k-points) to 16 s (bands at 38 k-points) on 16 vCPUs (AMD EPYC), summing to 59 s.", "r²SCAN+SOC single point with band energies (10 atoms, 5×5×5 k-mesh, bands at 4 k-points): 14 s on 4 vCPUs (AMD EPYC).", "Gaussian-process model of a hybrid's correction to the bands, 3 runs: 1 to 2 s each on 4 vCPUs (AMD EPYC), summing to 4 s.", "HSE06+SOC single point with band energies, 2 runs (10 atoms, 3×3×3 k-mesh, light settings): 56 s (bands at 15 k-points) and 60 s (bands at 19 k-points) on 16 vCPUs (AMD EPYC).", "BoltzTraP2, band interpolation and Boltzmann transport, 2 runs (10 atoms, 8 bands): 16 s (115 irreducible k-points) and 22 s (139 irreducible k-points) on 4 vCPUs (Intel Xeon).", "BoltzTraP2, band interpolation and search for valleys (10 atoms, 8 bands, 115 irreducible k-points): 8 s on 4 vCPUs (AMD EPYC).", "Together these used 51 vCPU-minutes."]}}